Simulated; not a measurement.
{"title": "On MgF₂(110), one Mg atom takes 2 C₂H₅ in exchange for the surface's halide", "sort": "ligand exchange", "process": "A model of a step in thermal atomic layer etching. Materials and reagents are varied systematically, so this pair needn't be a known or workable etch.", "surface": "MgF₂(110). The reacting atom is one of the top Mg atoms, chosen for its low coordination. It starts with 5 F as neighbours, of which no F is terminal.", "notation": "Each energy is that of its equation's right side less the left, so it's negative where energy is released. What isn't in square brackets is a gas.", "series": [{"series": "On fluorides and fluorinated surfaces, a metal atom takes 2 C₂H₅ in exchange for the surface's halide", "what_changes": "the surface", "here": "MgF₂(110)"}, {"series": "On the (110) face of a rutile difluoride, a metal atom takes 2 C₂H₅ in exchange for the surface's halide", "what_changes": "the compound", "here": "MgF₂"}, {"series": "On MgF₂(110), one Mg atom takes 2 of an anionic ligand in exchange for the surface's halide", "what_changes": "the ligand", "here": "C₂H₅"}, {"series": "On MgF₂(110), one Mg atom takes one C₂H₅ after another", "what_changes": "their number", "here": 2}, {"series": "On fluorides and fluorinated surfaces, a metal atom takes as many C₂H₅ as its valence", "what_changes": "the surface", "here": "MgF₂(110)"}], "method": {"slab": "The slab was cut from the crystal, at r²SCAN+rVV10's lattice, as a stoichiometric and nonpolar one whose ending the learned potential PET-MAD chose. Both its sides were relaxed in r²SCAN+rVV10 before its lowest atoms were held. For this record DFT relaxed all but the 40 held atoms of the slab's 144 (Mg₄₈F₉₆), in a periodic cell of 13.02 by 13.78 Å at 62° (1.58 nm²) that is 30 Å high.", "dft": "Plane-wave PAW DFT in our DFT code, with a cutoff of 570 eV (around which the plane waves fade out), the Γ point alone, Gaussian smearing of 0.02 eV and a dipole correction. Each gas is one molecule in a box, at the same cutoff. Structures were converged on r²SCAN+rVV10's own forces, to 0.03 eV/Å unless a doubt says otherwise, by our optimiser, in which a learned potential only chooses the next point. Each energy is then a single point with a search for lower electronic states, magnetic ones included. The values in HSE06-D3(BJ), rev-vdW-DF2, RPBE and ωB97M-V are such single points on r²SCAN+rVV10's structures, and not those methods' own minima or saddles. RPBE has no dispersion term, so can put a state that dispersion binds, as it does a large adsorbed molecule, far too high.", "search": "Each changed surface was searched with the potential PET-MAD-S 1.6, learned from r²SCAN without spin, with D3(BJ) added, in 240 to 528 relaxations from random starts, short hot dynamics, ligands placed anew and hops of anions. Only forms in which every ligand is whole and bonded to the reacting atom, and no other metal atom has moved by over 1.6 Å, were counted. Those counts include a deeper search, from new starts and with more moves of anions, for the surface with 2 C₂H₅ on its Mg atom and 2 F fewer and the surface without its Mg atom and 2 F. The vacancy was also searched without the limit on moves. Molecules' shapes and spins were searched with the learned potential OrbMol-v2. DFT relaxed the lowest one or few of each, and its own lowest is given. A lower form may exist.", "crystal": "The bulk crystal is MgF₂ in the space group P4_2/mnm, relaxed in r²SCAN+rVV10, with a 5×5×7 mesh of k-points."}, "known_errors": ["This sort missed our check against the temperatures at which chlorosilanes and TiCl₄ begin to etch fluoride powders, which tests only an order. Over 17 cases, the energy of an atom's whole removal from one flat face in r²SCAN+rVV10 put 28 of 38 like pairs (74%) in the measured order, where the mark was 75% and chance gives 50%. Those cases rest on seven slabs, and no other ligand or sort of surface was tested.", "A search with twice the effort and another seed led DFT to a form of one of the changed surfaces over 0.1 eV lower in 11 of 46 repeated cases (by up to 1.33 eV). Those repeats were made without any deeper search. On halides, slabs with 1.5 to 2.1 times the atoms changed 12 cases' energies by 0.076 eV on average (2.1% of their mean size), and by at most 0.22. VASP, on the same structures and where it found the same total moments, changed 26 cases' energies by 0.035 eV on average (1.3% of their mean size), and by at most 0.18. A finer k-mesh changed 24 cases' energies by 0.007 eV on average (0.2% of their mean size), and by at most 0.08.", "With two or more ligands on the atom, one search alone can miss a far lower form. ", "Molecules and crystals passed our check of the changes between like cases, against measured or tabulated enthalpies, which include the vibrations that these energies lack. r²SCAN+rVV10's mean errors, with their shares of the enthalpies' mean size, were 0.17 eV (5%) for 19 sublimations of halides, 0.10 eV (9%) for 13 gaseous dimers and adducts, 0.31 eV (33%) for 9 gas reactions that each exchange two to four F for Cl (half of it from InF₃ alone) and 0.33 eV (35%) for 4 reactions that form gaseous acetylacetonates. In the first two groups its values mostly lie above the enthalpies. On r²SCAN+rVV10's structures the four shares were 4, 8, 50 and 52% in HSE06-D3(BJ); 11, 10, 39 and 46% in rev-vdW-DF2; 43, 42, 41 and 53% in RPBE; 4, 5, 35 and 24% in ωB97M-V.", "Energies are electronic ones, extrapolated to no smearing, with no zero-point, thermal or entropy terms and no spin–orbit coupling. They hold for this slab and coverage, and the slab's size wasn't varied for this case.", "These are differences between minima. No barrier was calculated, nor any decomposition of the ligands, and each gas is the one written molecule, though some would condense or form larger ones."], "values": [{"quantity": "energy to take up the last ligand from its acid", "definition": "[the surface with 1 C₂H₅ on its Mg atom and 1 F fewer] + C₂H₆ → [the surface with 2 C₂H₅ on its Mg atom and 2 F fewer] + HF", "eV": {"r²SCAN+rVV10": 3.85, "HSE06-D3(BJ)": 3.69, "rev-vdW-DF2": 3.8, "RPBE": 4.19, "ωB97M-V": 3.78}, "agreement": "The 4 methods with dispersion agree on the sign, and span 0.16 eV, or 4% of r²SCAN+rVV10's value. RPBE, without dispersion, has the same sign as r²SCAN+rVV10."}, {"quantity": "energy for the atom to leave with its ligands", "definition": "[the surface with 2 C₂H₅ on its Mg atom and 2 F fewer] → [the surface without its Mg atom and 2 F] + Mg(C₂H₅)₂", "eV": {"r²SCAN+rVV10": 3.35, "HSE06-D3(BJ)": 3.13, "rev-vdW-DF2": 2.49, "RPBE": 0.69, "ωB97M-V": 3.08}, "agreement": "The 4 methods with dispersion agree on the sign, and span 0.86 eV, or 26% of r²SCAN+rVV10's value. RPBE, without dispersion, has the same sign as r²SCAN+rVV10."}, {"quantity": "energy for the atom to leave as its plain halide", "definition": "[the starting surface] → [the surface without its Mg atom and 2 F] + MgF₂", "eV": {"r²SCAN+rVV10": 6.21, "HSE06-D3(BJ)": 5.95, "rev-vdW-DF2": 5.42, "RPBE": 4.37, "ωB97M-V": 5.95}, "agreement": "The 4 methods with dispersion agree on the sign, and span 0.79 eV, or 13% of r²SCAN+rVV10's value. RPBE, without dispersion, has the same sign as r²SCAN+rVV10."}, {"quantity": "energy of the whole removal from this site", "definition": "[the starting surface] + 2 C₂H₆ → [the surface without its Mg atom and 2 F] + Mg(C₂H₅)₂ + 2 HF", "eV": {"r²SCAN+rVV10": 10.83, "HSE06-D3(BJ)": 10.3, "rev-vdW-DF2": 9.86, "RPBE": 8.76, "ωB97M-V": 10.43}, "agreement": "The 4 methods with dispersion agree on the sign, and span 0.97 eV, or 9% of r²SCAN+rVV10's value. RPBE, without dispersion, has the same sign as r²SCAN+rVV10."}, {"quantity": "energy of the vacancy's healing", "definition": "[the surface without its Mg atom and 2 F] → [the surface without its Mg atom and 2 F, with its other metal atoms free to change sites]", "eV": {"HSE06-D3(BJ)": -0.99, "rev-vdW-DF2": -1.0, "RPBE": -0.99, "ωB97M-V": -1.03}}, {"quantity": "energy of the whole removal from the bulk crystal", "definition": "[one Mg atom's share of the bulk crystal] + 2 C₂H₆ → Mg(C₂H₅)₂ + 2 HF", "eV": {"r²SCAN+rVV10": 9.0, "HSE06-D3(BJ)": 8.58, "rev-vdW-DF2": 8.25, "RPBE": 7.42, "ωB97M-V": 8.65}, "agreement": "The 4 methods with dispersion agree on the sign, and span 0.75 eV, or 8% of r²SCAN+rVV10's value. RPBE, without dispersion, has the same sign as r²SCAN+rVV10."}, {"quantity": "energy to take up the last ligand from another reagent", "definition": "[the surface with 1 C₂H₅ on its Mg atom and 1 F fewer] + Zn(C₂H₅)₂ → [the surface with 2 C₂H₅ on its Mg atom and 2 F fewer] + ZnF(C₂H₅)", "eV": {"r²SCAN+rVV10": 2.54, "HSE06-D3(BJ)": 2.47, "rev-vdW-DF2": 2.53, "RPBE": 2.9, "ωB97M-V": 2.52}, "agreement": "The 4 methods with dispersion agree on the sign, and span 0.07 eV, or 3% of r²SCAN+rVV10's value. RPBE, without dispersion, has the same sign as r²SCAN+rVV10."}, {"quantity": "energy of the whole removal from this site by that reagent", "definition": "[the starting surface] + 2 Zn(C₂H₅)₂ → [the surface without its Mg atom and 2 F] + Mg(C₂H₅)₂ + 2 ZnF(C₂H₅)", "eV": {"r²SCAN+rVV10": 8.2, "HSE06-D3(BJ)": 7.86, "rev-vdW-DF2": 7.32, "RPBE": 6.19, "ωB97M-V": 7.9}, "agreement": "The 4 methods with dispersion agree on the sign, and span 0.88 eV, or 11% of r²SCAN+rVV10's value. RPBE, without dispersion, has the same sign as r²SCAN+rVV10."}], "notes": ["In the search for the surface with 2 C₂H₅ on its Mg atom and 2 F fewer, the learned potential met a form 2.60 eV below its own lowest, in which a ligand broke up or bonded to another atom than a metal's, and which DFT didn't calculate. That potential is unreliable where electrons pass to such a metal: it put a hydride on ZrF₄ 2.2 eV lower with its H moved to an F, which in r²SCAN+rVV10 is 2.7 eV higher.", "With 2 C₂H₅, a form with a ligand on a neighbouring atom may lie lower.", "The energies of leaving and removal are to the vacancy at the atom's own site. Adding the energy of healing gives them once its neighbours have moved."], "states": {"about": "All of these are r²SCAN+rVV10's, unless a key names another method. An atom's number is its place in the cell, and a bonded neighbour is any atom within about 1.3 times the sum of the covalent radii. A slab's gap and edges are those of the whole thin slab at its k-points, surface states and underside included, so they aren't the material's own. Where a molecule has no bound empty level, its LUMO is a state of its box. The dipole is the whole cell's, and is positive where its positive end is on top. Numbers differ from state to state. Positions are those of the reacting atom, its ligands and their bonded neighbours, or of the atoms around a vacancy, with the vacuum along +z.", "each": [{"state": "the starting surface", "formula": "Mg₄₈F₉₆", "bonded_neighbours_Å": {"Mg47": "F111 1.91, F96 1.96, F128 1.96, F121 1.96, F118 1.96"}, "bonds_that_tie_it_to_the_surface_Å": {"Mg47": [1.91, 1.96, 1.96, 1.96, 1.96]}, "bader_charges_e": {"Mg47": 1.8}, "gap_eV": {"r²SCAN+rVV10": 6.8, "HSE06-D3(BJ)": 8.13}, "band_edges_from_the_vacuum_eV": {"r²SCAN+rVV10": {"highest_filled": -9.19, "lowest_empty": -2.39}, "HSE06-D3(BJ)": {"highest_filled": -10.33, "lowest_empty": -2.2}}, "dipole_e_Å": 0.01, "positions_Å": "Mg47 3.25 3.04 13.72; F96 2.03 4.55 13.90; F111 3.25 3.04 11.81; F118 4.48 1.52 13.90; F121 4.49 4.55 13.90; F128 2.03 1.52 13.91"}, {"state": "the surface with 1 C₂H₅ on its Mg atom and 1 F fewer", "formula": "Mg₄₈C₂H₅F₉₅", "other_starts_relaxed_by_dft_lie_higher_by_eV": [0.25, 0.3, 0.57], "bonded_neighbours_Å": {"Mg47": "F111 1.96, F121 1.97, F118 1.97, F96 2.01, C144 2.31, C145 2.37"}, "bonds_that_tie_it_to_the_surface_Å": {"Mg47": [1.96, 1.97, 1.97, 2.01]}, "ligands'_bonds_to_metal_atoms_Å": ["C₂H₅: C144–Mg46 2.27, C144–Mg47 2.31, C145–Mg47 2.37"], "rise_from_its_starting_place_Å": 0.09, "bader_charges_e": {"Mg47": 1.77, "C144": -0.69, "sum over the ligands": -0.79}, "gap_eV": {"r²SCAN+rVV10": 4.72, "HSE06-D3(BJ)": 5.5}, "dipole_e_Å": 0.17}, {"state": "the surface with 2 C₂H₅ on its Mg atom and 2 F fewer", "formula": "Mg₄₈C₄H₁₀F₉₄", "other_starts_relaxed_by_dft_lie_higher_by_eV": [0.04, 0.04, 0.08], "bonded_neighbours_Å": {"Mg47": "F111 1.98, F118 2.00, F96 2.00, H153 2.18, H146 2.18, C143 2.29, C150 2.29"}, "bonds_that_tie_it_to_the_surface_Å": {"Mg47": [1.98, 2.0, 2.0]}, "ligands'_bonds_to_metal_atoms_Å": ["C₂H₅: C143–Mg46 2.24, C143–Mg47 2.29, C144–Mg46 2.51", "C₂H₅: C150–Mg47 2.29, C150–Mg48 2.25, C151–Mg48 2.50"], "rise_from_its_starting_place_Å": 0.12, "bader_charges_e": {"Mg47": 1.75, "C143": -0.76, "C150": -0.76, "sum over the ligands": -1.6}, "gap_eV": {"r²SCAN+rVV10": 4.57, "HSE06-D3(BJ)": 5.35}, "band_edges_from_the_vacuum_eV": {"r²SCAN+rVV10": {"highest_filled": -6.64, "lowest_empty": -2.07}, "HSE06-D3(BJ)": {"highest_filled": -7.23, "lowest_empty": -1.88}}, "dipole_e_Å": 0.26, "positions_Å": "Mg46 3.33 0.07 13.80; Mg47 3.26 3.04 13.84; Mg48 3.19 6.01 13.80; F96 1.92 4.51 13.59; F111 3.25 3.04 11.86; F118 4.59 1.57 13.59; C143 2.36 1.48 15.26; C144 3.43 0.83 16.19; H145 1.42 1.00 15.54; H146 2.19 2.49 15.66; H147 4.40 1.33 16.15; H148 3.65 -0.23 15.97; H149 3.10 0.82 17.23; C150 4.16 4.60 15.25; C151 3.08 5.25 16.18; H152 5.09 5.07 15.54; H153 4.32 3.59 15.66; H154 2.87 6.31 15.97; H155 3.42 5.26 17.22; H156 2.12 4.74 16.15"}, {"state": "C₂H₆", "formula": "C₂H₆", "bonded_neighbours_Å": {"H1": "C2 1.09"}, "bader_charges_e": {"H1": -0.02, "C2": 0.06}}, {"state": "HF", "formula": "HF", "bonded_neighbours_Å": {"H1": "F2 0.92"}, "bader_charges_e": {"H1": 0.72, "F2": -0.72}}, {"state": "the surface without its Mg atom and 2 F", "formula": "Mg₄₇F₉₄", "other_starts_relaxed_by_dft_lie_higher_by_eV": [0.09, 0.3], "bonded_neighbours_Å": {"F109": "Mg31 1.88, Mg29 1.89", "F94": "Mg47 1.87, Mg22 1.88", "F116": "Mg46 1.85, Mg34 1.88", "F125": "Mg20 1.86, Mg46 1.88", "Mg47": "F94 1.87, F131 1.89, F112 1.94, F97 2.03, F121 2.07", "Mg36": "F130 1.87, F131 1.88, F117 1.92, F119 2.04, F118 2.06", "Mg22": "F94 1.88, F127 1.89, F96 1.94, F126 1.98, F95 2.09", "Mg20": "F125 1.86, F133 1.90, F124 1.94, F126 1.99, F93 2.02"}, "gap_eV": {"r²SCAN+rVV10": 6.23, "HSE06-D3(BJ)": 7.53}, "dipole_e_Å": 0.28, "positions_Å": "Mg20 -0.02 1.34 13.72; Mg22 0.05 4.73 13.71; Mg36 6.48 4.38 13.76; Mg47 3.29 5.99 13.79; F94 1.91 4.73 13.98; F109 3.29 3.06 11.81; F116 4.62 1.34 13.96; F125 1.82 1.34 13.99"}, {"state": "Mg(C₂H₅)₂", "formula": "MgC₄H₁₀", "bonded_neighbours_Å": {"Mg1": "C2 2.10, C9 2.10"}, "bader_charges_e": {"Mg1": 1.54, "C2": -0.62, "C9": -0.62}, "homo_lumo_gap_eV": {"r²SCAN+rVV10": 4.12, "HSE06-D3(BJ)": 4.54}, "positions_Å": "Mg1 10.27 8.70 7.66; C2 12.27 8.47 8.28; C3 12.59 7.20 9.08; H4 12.92 8.50 7.39; H5 12.56 9.35 8.86; H6 12.37 6.29 8.52; H7 12.01 7.14 10.01; H8 13.65 7.14 9.38; C9 8.26 8.89 7.06; C10 7.40 7.62 7.16; H11 7.80 9.69 7.64; H12 8.24 9.26 6.02; H13 7.35 7.25 8.19; H14 6.37 7.79 6.83; H15 7.79 6.81 6.55"}, {"state": "MgF₂", "formula": "MgF₂", "bonded_neighbours_Å": {"Mg1": "F3 1.74, F2 1.74"}, "bader_charges_e": {"Mg1": 1.78, "F3": -0.89}}, {"state": "the surface without its Mg atom and 2 F, with its other metal atoms free to change sites", "formula": "Mg₄₇F₉₄", "bonded_neighbours_Å": {"Mg22": "F95 1.91, F110 1.92, F120 1.97, F117 1.98, F127 1.99", "F110": "Mg22 1.92, Mg29 1.98, Mg31 1.99", "F117": "Mg46 1.95, Mg22 1.98, Mg34 2.05", "F95": "Mg22 1.91, Mg47 1.91", "F127": "Mg46 1.99, Mg22 1.99, Mg20 2.01", "F120": "Mg22 1.97, Mg47 1.97, Mg36 1.98", "Mg20": "F94 1.87, F133 1.90, F126 1.96, F93 2.01, F127 2.01", "Mg24": "F97 1.87, F128 1.90, F100 1.96, F99 2.01, F98 2.01"}, "gap_eV": {"r²SCAN+rVV10": 6.66, "HSE06-D3(BJ)": 7.96}, "dipole_e_Å": 0.46}, {"state": "Zn(C₂H₅)₂", "formula": "ZnC₄H₁₀", "bonded_neighbours_Å": {"Zn1": "C2 1.93, C9 1.93"}, "bader_charges_e": {"Zn1": 0.78, "C9": -0.31}}, {"state": "ZnF(C₂H₅)", "formula": "ZnC₂H₅F", "bonded_neighbours_Å": {"Zn1": "F2 1.74, C3 1.90"}, "bader_charges_e": {"Zn1": 0.99, "F2": -0.72, "C3": -0.27}}]}, "run_times": ["r²SCAN+rVV10 relaxation in our DFT code, with the learned potential PET-MAD choosing the steps, 13 runs (141 to 156 atoms): 34 to 498 s each on 16 vCPUs (AMD EPYC, Intel Xeon).", "r²SCAN+rVV10 single point in our DFT code, with a search for lower electronic states, 13 runs (141 to 156 atoms): 56 to 286 s each on 16 vCPUs (AMD EPYC, Intel Xeon, Intel Xeon 6975P-C).", "search for low forms with the learned potential PET-MAD and D3(BJ), 7 runs (141 to 156 atoms): 2,465 to 4,126 s each on 16 vCPUs (AMD EPYC, Intel Xeon).", "search for low forms with the learned potential PET-MAD and D3(BJ) (144 atoms): 3,133 s on 32 vCPUs (AMD EPYC).", "rev-vdW-DF2 single point in our DFT code, with a search for lower electronic states, 5 runs (141 to 156 atoms): 37 to 208 s each on 16 vCPUs (AMD EPYC, Intel Xeon).", "RPBE single point in our DFT code, with a search for lower electronic states, 5 runs (141 to 156 atoms): 31 to 159 s each on 16 vCPUs (AMD EPYC, Intel Xeon).", "HSE06-D3(BJ) single point in our DFT code, with a search for lower electronic states, 2 runs (144 to 156 atoms): 17 to 18 s each on one H100.", "ωB97M-V single point in our DFT code, with a search for lower electronic states, 3 runs (141 to 144 atoms): 32 to 34 s each on one H200.", "HSE06-D3(BJ) single point in our DFT code, with a search for lower electronic states (150 atoms): 501 s on 16 vCPUs (Intel Xeon).", "ωB97M-V single point in our DFT code, with a search for lower electronic states (150 atoms): 1,920 s on 16 vCPUs (Intel Xeon 6975P-C).", "ωB97M-V single point in our DFT code, with a search for lower electronic states (156 atoms): 42 s on one H100.", "search for a molecule's low forms with the learned potential OrbMol-v2, 6 runs (2 to 15 atoms): 11 to 43 s each on 8 vCPUs (AMD EPYC, Intel Xeon).", "r²SCAN+rVV10 relaxation of a molecule in our DFT code, with the learned potential OrbMol-v2 choosing the steps, 6 runs (2 to 15 atoms): 12 to 77 s each on 16 vCPUs (AMD EPYC, Intel Xeon).", "r²SCAN+rVV10 single point of a molecule in our DFT code, with a search for lower electronic states, 6 runs (2 to 15 atoms): 31 to 74 s each on 8 vCPUs (AMD EPYC).", "rev-vdW-DF2 single point of a molecule in our DFT code, with a search for lower electronic states, 6 runs (2 to 15 atoms): 17 to 134 s each on 8 vCPUs (AMD EPYC, Intel Xeon).", "RPBE single point of a molecule in our DFT code, with a search for lower electronic states, 6 runs (2 to 15 atoms): 9 to 66 s each on 8 vCPUs (AMD EPYC, Intel Xeon).", "HSE06-D3(BJ) single point of a molecule in our DFT code, with a search for lower electronic states, 4 runs (2 to 15 atoms): 19 to 59 s each on 8 vCPUs (AMD EPYC).", "ωB97M-V single point of a molecule in our DFT code, with a search for lower electronic states, 3 runs (2 to 8 atoms): 62 to 66 s each on 8 vCPUs (AMD EPYC).", "HSE06-D3(BJ) single point in our DFT code, with a search for lower electronic states, 2 runs (141 atoms): 14 to 17 s each on one H200.", "a run of our DFT code that needed more memory (15 atoms): 40 s on 8 vCPUs (AMD EPYC).", "ωB97M-V single point of a molecule in our DFT code, with a search for lower electronic states (15 atoms): 253 s on 16 vCPUs (Intel Xeon).", "HSE06-D3(BJ) single point of a molecule in our DFT code, with a search for lower electronic states, 2 runs (9 to 15 atoms): 10 to 13 s each on one H200.", "ωB97M-V single point of a molecule in our DFT code, with a search for lower electronic states, 2 runs (9 to 15 atoms): 15 to 20 s each on one H200.", "r²SCAN+rVV10 single point of the bulk crystal in our DFT code, with a search for lower electronic states (6 atoms): 4 s on 16 vCPUs (AMD EPYC).", "rev-vdW-DF2 single point of the bulk crystal in our DFT code, with a search for lower electronic states (6 atoms): 4 s on 16 vCPUs (AMD EPYC).", "RPBE single point of the bulk crystal in our DFT code, with a search for lower electronic states (6 atoms): 3 s on 16 vCPUs (AMD EPYC).", "HSE06-D3(BJ) single point of the bulk crystal in our DFT code, with a search for lower electronic states (6 atoms): 53 s on 16 vCPUs (AMD EPYC).", "ωB97M-V single point of the bulk crystal in our DFT code, with a search for lower electronic states (6 atoms): 18 s on one H200."]}